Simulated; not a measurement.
{"formula": "SrMnCr2O8", "space_group": "P-3m1", "property": "effective masses", "method": {"name": "r²SCAN+U without spin–orbit coupling or phonons, as the bare bands' conductivity masses, averaged over each edge's carriers at 300 K", "program": "The DFT code and BoltzTraP2 26.3.1"}, "notes": ["A carrier's mass is the harmonic mean over directions.", "The distance to the next band is the least at one k-point, among the states within 0.1 eV of the edge.", "A density-of-states mass is that of one band with both spins which would hold as many carriers.", "The moments are held in their order, which a real crystal may have lost at 300 K. Another order, even of nearly the same energy, can halve or double a heavy mass.", "These masses can depend strongly on the U, and with the same U two codes differed by a quarter in one of our tests. Real carriers in such a crystal may hop as small polarons, which are left out.", "The remaining notes are on the crystal's structure and ground state.", "In our tests on oxides of divalent Mn or Ni, the gap in r²SCAN with a U was mostly too narrow, by up to 1.8 eV.", "r²SCAN+U can choose the wrong magnetic order, or give one to a crystal that really has none."], "caution": "Some of these results are doubtful; see the notes after them.", "values": {"electron_mass_mₑ": 2.9, "electron_masses_by_direction_mₑ": {"in the ab plane": 2.5, "along c": 4.5}, "electron_density_of_states_mass_mₑ": 3.2, "effective_density_of_conduction_states_at_300_K_per_cm3": 1.5e+20, "conduction_bottom_at": "L", "distance_to_the_next_conduction_band_of_its_spin_eV": 0.15, "distance_to_the_conduction_bottom_of_the_other_spin_eV": 0.13, "hole_mass_mₑ": 6.6, "hole_masses_by_direction_mₑ": {"in the ab plane": 4.8, "along c": 31}, "hole_density_of_states_mass_mₑ": 11, "effective_density_of_valence_states_at_300_K_per_cm3": 9.4e+20, "valence_top_at": "Γ", "distance_to_the_next_valence_band_of_its_spin_eV": 0.0, "distance_to_the_valence_top_of_the_other_spin_eV": 1.08}, "structure": {"cell": {"a": 5.464, "c": 6.912}, "sites": [["Sr", "1a", 0, 0, 0], ["Mn", "1b", 0, 0, 0.5], ["Cr", "2d", "1/3", "2/3", 0.2259], ["O", "2d", "1/3", "2/3", 0.992], ["O", "6i", 0.1677, 0.8323, 0.3005]], "relaxed_in": "r²SCAN+U (U = 1.7 eV on Mn and 1 eV on Cr)", "starting_structure": "a calculated one from the Alexandria database"}, "ground_state": {"method": "r²SCAN+U", "program": "dft", "energy_above_hull_meV_per_atom": 65, "magnetic_order": "ferromagnetic", "kind_of_order_is_decided_in_this_method": false}, "notes_on_the_results": {"notes": ["The valence band comes within 0.02 eV of its top at L too.", "Two bands of one spin meet at the valence top.", "The remaining notes are on the crystal's structure and ground state.", "The magnetic order is undecided, since the lowest states are too close to rank with confidence.", "The gap depends on the order: in r²SCAN+U and on the same k-points, another state, with opposed spins and no net moment, has a gap that is 0.08 eV wider."], "on_the_method": {"known_error": "We have no test on magnets or on bands as narrow as its holes', whose masses depend strongly on the functional and the U, and whose real carriers often hop as small polarons."}}, "run_times": {"this_property": ["r²SCAN+U single point with band energies, 5 runs (12 atoms, 288 k-points, spin-polarised): from 9 s (bands at 38 k-points) to 28 s (bands at 320 k-points) on 16 vCPUs (AMD EPYC), summing to 1.7 min.", "r²SCAN+U single point with band energies (12 atoms, 288 k-points, bands at 1 k-point, spin-polarised): 18 s on 4 vCPUs (AMD EPYC).", "BoltzTraP2, band interpolation and Boltzmann transport (12 atoms, 10 bands, 490 irreducible k-points): 8 s on 4 vCPUs (AMD EPYC).", "Together these used 29 vCPU-minutes."]}}